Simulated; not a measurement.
{"formula": "CrTa3S6", "space_group": "P6_322", "property": "magnetocrystalline anisotropy and orbital moments", "method": {"name": "r²SCAN with spin–orbit coupling, in the projected form, by second variation, summed by tetrahedra, without the spins' canting", "program": "dft", "known_error": "On 20 ferromagnetic metals in our tests, given their measured structures and orders, it had the measured easy direction for 16 and the anisotropy constant within a factor of two for 10, but another order can reverse its sign. r²SCAN has no unique form for spins that can tilt. On 60 random magnets with small cells, in the DFT code but with smearing, older PAW data and coarser k-meshes, the spin–orbit part in its multicollinear form, which we trust less, differed from the projected form's by a median of 21%, and had the other sign for 6."}, "notes": ["With so heavy an element, second variation can be a third off a self-consistent result.", "The anisotropy is for 0 K, and includes the dipolar energy. We haven't tested the orbital moments against measurements.", "An element's sites are numbered as they come in the structure.", "The remaining notes are on the crystal's structure and ground state.", "Without a U, r²SCAN can turn an insulating sulfide or selenide with moments into a metal, as r²SCAN did GaV₄S₈ in our tests, though most such metals had no gap in HSE06 either.", "r²SCAN can give a metal moments that are too large, or that the real one lacks, and can choose the wrong order."], "structure": {"cell": {"a": 5.752, "c": 12.262}, "sites": [["Cr", "2c", "1/3", "2/3", 0.25], ["Ta", "2a", 0, 0, 0], ["Ta", "4f", "1/3", "2/3", 0.5032], ["S", "12i", 0.0017, 0.3334, 0.1282]], "relaxed_in": "r²SCAN", "starting_structure": "a calculated one from the Materials Project"}, "values": {"anisotropy_constant_MJ_per_m3": -0.59, "anisotropy_energy_meV_per_magnetic_atom": -0.65, "easy_plane_at_right_angles_to": "c", "direction_is_clear_of_the_k_point_error": true, "field_that_turns_it_out_of_the_plane_T": 7.4, "spin_magnetisation_T": 0.2, "orbital_moments_μB": {"spins along c": {"Cr": 0.004, "Ta2": 0.02}, "spins along a": {"Cr": 0.014, "Ta2": -0.004}}}, "measured": ["Measured: saturation moment per atom 0.282 μB (single crystal, 2 K, M(H) magnetometry).", "Measured: saturation moment per atom 0.28 μB (magnetometry)."], "ground_state": {"method": "r²SCAN", "program": "dft", "energy_above_hull_meV_per_atom": 0, "magnetic_order": "ferromagnetic"}, "notes_on_the_results": {"notes": ["Spin–orbit coupling is added to the collinear state by second variation. In r²SCAN the spin moments within atomic spheres are Cr 2.89, Ta2 −0.05 μB.", "The spins lie in the plane at right angles to c. Along c they cost 0.65 meV per magnetic atom more, so K = −0.59 MJ/m³, to within about 0.07 from the k-points and how they are summed.", "In meV per magnetic atom, the energy along a less that along c is made of −0.70 from spin–orbit coupling in second variation with smearing, +0.06 from removing the smearing and −0.01 from the dipolar fields between the atoms (without a sample's shape). Half the change in each element's spin–orbit energy is Cr −0.18, Ta −0.45, S −0.04. That splits what two elements cause together equally between them, and would add up to the first part if second order were exact.", "Orbital moments are means over a site's atoms, projected on orthogonalised (Löwdin) atomic orbitals, in second variation, and positive where parallel to the atom's spin.", "As a magnet it has no easy axis, and so no magnetic hardness.", "The dipolar part is summed over the spin density of the run without spin–orbit coupling. It leaves out each atom's field on itself, taking an atom to be all the points that lie nearest to it.", "In its projected form, r²SCAN sees the spin density only along the direction that is being tested, so a tilt of the spins away from that direction has no exchange field. Symmetry lets the spins cant when they lie along some of these directions. The projected form leaves out the energy of that canting, which can exceed the whole anisotropy, and reverse its sign.", "The finest k-mesh has 3,969 points. The directions' energies are summed on it by tetrahedra, which have no smearing but converge more slowly with the k-mesh. The density, the spin and orbital moments and the elements' shares have a Gaussian smearing of 0.1 eV. The PAW data and the cutoff, of 528 eV, are the defaults of the DFT code."]}, "run_times": {"this_property": ["r²SCAN single point (20 atoms, 147 k-points, spin-polarised): 27 s on 8 vCPUs (Intel Xeon).", "NumPy and SciPy, dipolar sum over the spin density: 10 s on 8 vCPUs (Intel Xeon).", "r²SCAN single point with force-theorem magnetic anisotropy, continued from the converged state, 2 runs (20 atoms, 147 k-points, spin-polarised): 4.0 min (1,176-point k-mesh for the non-self-consistent bands) and 9.2 min (3,969-point k-mesh for the non-self-consistent bands) on 8 vCPUs (Intel Xeon).", "Together these used 1.8 vCPU-hours."]}}